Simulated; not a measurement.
{"formula": "Zr3NiGe3", "space_group": "C2/m", "property": "band gap", "method": {"name": "HSE06, without phonons or spin–orbit coupling", "program": "dft", "known_error": "In our tests HSE06 closed several narrow gaps, of up to 0.3 eV, and an optical one of 0.75 eV. A zero can also be false where the real crystal has a lower symmetry."}, "structure": {"cell": {"a": 9.988, "b": 3.919, "c": 13.244, "beta": 109.87}, "sites": [["Zr", "4i", 0.0212, 0, 0.3799], ["Zr", "4i", 0.1027, 0, 0.9198], ["Zr", "4i", 0.243, 0, 0.229], ["Ni", "4i", 0.2635, 0, 0.6093], ["Ge", "4i", 0.3566, 0, 0.458], ["Ge", "4i", 0.3769, 0, 0.9245], ["Ge", "4i", 0.4749, 0, 0.7639]], "relaxed_in": "r²SCAN", "starting_structure": "a calculated one from the Alexandria database"}, "values": {"band_gap_eV": 0.0}, "ground_state": {"method": "r²SCAN", "program": "dft", "energy_above_hull_meV_per_atom": 10, "band_gap_eV": 0.0, "magnetic_order": "none"}, "run_times": {"this_property": ["HSE06 single point with band energies (14 atoms, 98 k-points, bands at 10 k-points): 58 s on 16 vCPUs (AMD EPYC)."]}}